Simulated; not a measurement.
{"formula": "Rb2YCu3F12", "space_group": "C2", "property": "band gap", "method": {"name": "HSE06, without phonons or spin–orbit coupling", "program": "dft", "known_error": "In our tests on 44 magnetic insulators of 3d metals, HSE06 missed the measured gap, mostly an edge of absorption, by 0.7 eV on average, and was usually too wide."}, "notes": ["Whether the gap is direct is judged in the zone of the magnetic cell, which is twice as large as the crystal's primitive cell and folds its bands.", "HSE06 can hold up moments and open a false gap in a compound of more than divalent copper that is really a metal.", "The remaining notes are on the crystal's structure and ground state.", "r²SCAN can choose the wrong magnetic order, or give one to a crystal that really has none."], "caution": "The crystal's structure or ground state is in some doubt; see the notes after the results.", "structure": {"cell": {"a": 12.643, "b": 7.172, "c": 7.338, "beta": 122.64}, "sites": [["Rb", "4c", 0.1066, 0, 0.3843], ["Y", "2a", 0, 0.4909, 0], ["Cu", "2b", 0, 0.4835, 0.5], ["Cu", "4c", 0.2499, 0.2379, 0.999], ["F", "4c", 0.0908, 0.4839, 0.3522], ["F", "4c", 0.105, 0.2862, 0.6844], ["F", "4c", 0.1068, 0.6716, 0.6944], ["F", "4c", 0.127, 0.2527, 0.081], ["F", "4c", 0.1287, 0.7261, 0.0873], ["F", "4c", 0.2065, 0.9868, 0.9115]], "relaxed_in": "r²SCAN", "starting_structure": "a calculated one from the Alexandria database"}, "values": {"band_gap_eV": 1.71, "gap_type": "indirect, but nearly direct", "least_direct_gap_eV": 1.73}, "ground_state": {"method": "r²SCAN", "program": "dft", "energy_above_hull_meV_per_atom": 58, "band_gap_eV": 0.38, "magnetic_order": "antiferromagnetic"}, "notes_on_the_results": {"notes": ["The remaining notes are on the crystal's structure and ground state.", "The crystal's relaxation began in space group R-3m with 18 atoms in the primitive cell, and didn't keep that symmetry.", "Against the structure on which the magnetic orders were first compared, the lowest one's relaxation strains the crystal by up to 4.2% and shifts atoms by up to 0.16 Å."]}, "run_times": {"this_property": ["HSE06 single point with band energies (36 atoms, 18 k-points, bands at 6 k-points, spin-polarised): 98 s on 32 vCPUs (Intel Xeon)."]}}